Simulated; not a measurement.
{"formula": "BaAl(BO3)F2", "space_group": "P-62c", "property": "point defect", "of": {"defect": "Si on Al's site"}, "method": {"name": "r²SCAN supercell at one k-point, searched from several starting structures in PBEsol, corrected for its size, and set against HSE06's band edges", "program": "VASP 6.6.1, with our DFT code for the band edges and the permittivity, and pydefect 0.10.1 for the correction"}, "notes": ["Charges from +1 to −3 were calculated, in a supercell of 64 atoms whose images lie 9.8 Å apart. There, at one mean-value k-point, away from Γ, VASP relaxed 20 defect structures with PBEsol, and then, with r²SCAN, the best at each charge that the defect held. A relaxation stops, often at its first step in the second functional, once it is predicted to gain under 4 meV more in the first or 8 meV in the second, and that gain is counted. One that runs out of steps may have up to 50 meV left. The size correction (after Kumagai and Oba) uses a static permittivity of 8.7 to 9.3 by axis.", "The remaining notes are on the crystal's structure and ground state.", "The gap in r²SCAN is typically 20 to 30% too narrow, by our tests."], "caution": "Some of these results are doubtful; see the notes after them.", "values": {"host_band_gap_eV": 8.3, "stable_charges": [1, -1], "further_charges_may_be_stable": true, "transition_levels": [{"charges": "+1/-1", "above_valence_band_eV": 6.44, "below_conduction_band_eV": 1.86}], "formation_energy_with_fermi_level_at_valence_band_top_eV": {"+1": -3.9, "0": 3.5, "-1": 8.98}, "formation_energy_with_fermi_level_in_mid_gap_eV": 0.26, "growth_for_these_energies": {"favours_the_defect": "most", "chemical_potentials_from_elements_at_0_K_eV": {"Si": -0.53, "Al": -1.98}, "in_equilibrium_with": ["solid BaF₂ from the Materials Project", "solid B₆O from the Materials Project", "solid Ba₃Al₂F₁₂ from the Materials Project", "solid BaAl₂Si₂O₈ from the Materials Project", "solid BaSi₂B₂O₈ from the Materials Project"]}}, "structure": {"cell": {"a": 4.887, "c": 9.372}, "sites": [["Ba", "2a", 0, 0, 0], ["Al", "2c", "1/3", "2/3", 0.25], ["B", "2d", "2/3", "1/3", 0.25], ["O", "6h", 0.3829, 0.0555, 0.25], ["F", "4f", "1/3", "2/3", 0.0538]], "relaxed_in": "r²SCAN", "starting_structure": "a calculated one from the Materials Project"}, "ground_state": {"method": "r²SCAN", "program": "our DFT code", "energy_above_hull_meV_per_atom": 0, "magnetic_order": "none"}, "notes_on_the_results": {"notes": ["Aligned by the mean electrostatic potential, HSE06's valence-band top lies 0.91 eV below r²SCAN's, and its conduction-band bottom 0.21 eV above r²SCAN's, whose gap is 7.18 eV with the supercell's settings. Unless it is said below, a deep level stays put while those edges move, so its depth changes by that edge's shift.", "The level (+1/−1) takes more than one electron at once (negative U), and there the charge 0 lies 0.96 eV higher.", "At a charge of +1, it has 3 O at 1.66 Å and 2 F at 1.75 Å, where Al had 3 O at 1.79 Å and 2 F at 1.84 Å. At a charge of −1, it has 2 O at 1.71 to 1.75 Å and 1 F at 1.76 Å, where Al had 3 O at 1.79 Å and 2 F at 1.84 Å (of which 1 O is now 2.68 Å away and 1 F is now 2.81 Å away), and one F atom has moved 1.1 Å away from the defect's site. At a charge of −3, it has 2 O at 1.75 to 1.83 Å and 1 B at 2.12 Å, where Al had 3 O at 1.79 Å and 2 F at 1.84 Å (of which 1 O is now 3.13 Å away and 2 F are now 2.73 to 3.11 Å away), and lies 0.5 Å off the site, and 2 O atoms have moved 1.0 to 1.2 Å off their sites.", "The following capture's numbers are only for information, and aren't settled, since the energy of one of its two charges isn't. At a charge of −3 the defect can capture a hole from the valence-band top, which frees 7.16 eV. The atoms then move, by 7.1 amu^½ Å in mass-weighted distance, and give 1.78 eV to phonons, so the emission peaks at 5.38 eV. Of that relaxation, 0.57 eV is the correction for the cell's size, mostly for the ions' polarisation beyond it. The motion and its forces are only those within the cell. By the forces that set off that motion, the phonons' mean energy is 70 meV, and so the Huang–Rhys factor is 26. That makes the band 0.83 eV wide at half its height in the cold, and 0.89 eV at 300 K. The two states' parabolas cross 4.1 eV up, which is the classical barrier to capture without light. Any error in HSE06's gap passes into these energies. This capture is at the level (−2/−3), 7.16 eV above the valence-band top and 1.14 eV below the conduction-band bottom. That isn't among the levels above, since the state at a charge of −2 misses being stable by 0.04 eV where it comes nearest. In that state, with one unpaired electron and 54% of the atoms' spin on one Si, it has 2 O at 1.73 to 1.80 Å, where Al had 3 O at 1.79 Å and 2 F at 1.84 Å (of which 1 O is now 2.69 Å away and 2 F are now 2.89 Å away), and one O atom has moved 1.1 Å away from the defect's site.", "At a charge of −3, but for the move of the conduction-band bottom to HSE06's, electrons are bound hardly more deeply than in the perfect crystal, if at all, and may lie on the host. So that charge isn't counted. Whether a charge more negative than −1 is stable isn't known, since that turns on an energy that this method can't give.", "These numbers aren't settled, and are only for information. With the Fermi level at the valence-band top, the formation energy came out at 16.22 eV at a charge of −2 and 23.38 eV at −3. Counted from the valence-band top, the runs put the level (−1/−3) at 7.20 eV.", "F₂ and O₂ are taken as no richer than at 1000 K and 1 bar, and all else is at 0 K. With the Fermi level less than 3.90 eV above the valence-band top its energy is below zero, so it would form until it had pushed the Fermi level back.", "Only the nearest neighbours are listed, so longer bonds may be left out. HSE06 often makes so wide a gap too narrow, by a few tenths of an eV or, in the widest, by over 2 eV, so levels may lie further from one edge or both than is given, and one just inside the true gap may be missed. The edges' error also passes into the formation energies of charged states, and of those with a shallow or localised carrier."], "on_the_method": {"known_error": "Twenty donors' levels were 0.15 eV from measured ones on average, but the seven deeper than 0.1 eV were 0.4 off and the worst 1.4; formation energies were 0.5 eV off for Schottky and Frenkel pairs, nearly all in halides, and a like calculation of neutral oxygen vacancies was 0.8 eV off."}}, "run_times": {"this_property": ["Our DFT code, r²SCAN single point (16 atoms, 75 k-points): 14 s on 4 vCPUs (Intel Xeon).", "Our DFT code, HSE06 single point with band energies (16 atoms, 32 k-points, bands at 2 k-points): 30 s on 16 vCPUs (Intel Xeon).", "Our DFT code, r²SCAN single point with band energies (16 atoms, 108 k-points, bands at 4 k-points): 19 s on 4 vCPUs (Intel Xeon).", "Our DFT code, r²SCAN DFPT Γ-point phonons, permittivity and Born charges with their ground state (16 atoms, 75 k-points, further k-points of its own for the field's response): 27 s on 16 vCPUs (AMD EPYC).", "pydefect, finite-size charge corrections, 24 runs: 1 to 2 s each on 4 vCPUs (AMD EPYC), summing to 33 s.", "Its runs, timed or not, include those on the perfect crystal, and any on an element, but not those behind its hull of competing phases."]}}